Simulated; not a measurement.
{"material": "monolayer Bi₂Se₃ on Sn(100)", "family": "contacts to monolayer semiconductors", "design": {"channel": "Bi2Se3", "contact": "Sn", "face": null}, "system": "monolayer Bi₂Se₃ on Sn(100)", "channel": "Bi₂Se₃", "contact": "Sn", "contact_structure": "white tin", "contact_face": "(100)", "method": "One unstrained sheet on a slab of the contact, relaxed in r²SCAN+rVV10 by our DFT code, with 0.1 eV of Gaussian smearing, from a structure that the learned potential PET-MAD had chosen and relaxed. The Fermi level and the electrostatic potential are from r²SCAN+rVV10 single points in our DFT code. The work of separation is from r²SCAN+rVV10 single points on the whole and its two parts, in our DFT code. The free sheet's HSE06 band edges, from our DFT code, with spin–orbit shifts from HSE06 runs with and without the coupling in our DFT code, are placed by the electrostatic potential at the sheet's innermost atoms. The values are the cells' weighted mean. The check against measurements used spin–orbit shifts from r²SCAN+rVV10 in VASP, and wasn't repeated with the shifts that are used here.", "check_against_measurements": {"summary": "Against published spectra of 18 monolayers on clean conductors (such as those of Bruix et al.), hole barriers were 0.20 eV off (root mean square, and 0.64 at worst), and the change from one channel to another 0.13 eV off, while three monolayer transistors' electron barriers (Xing et al. and Liu et al.) were 0.16 to 0.63 eV under the calculated ones. The change from one contact to another is much less sure: in those spectra it was 0.23 eV off, no better than predicting no change (0.20), and in devices, mostly of thicker flakes that were calculated as one sheet, it was 0.34 eV off against 0.42, a gain that rests on one laboratory's series, with only 5 of 14 large calculated changes measured at half their size or more. One more measured contact gave no result, as its relaxation didn't settle. A later comparison, with one spectrum each of MoSSe, WSSe, PtTe₂, phosphorene, arsenene and PbI₂ (such as that of Sakano et al.), was worse: their hole barriers were 0.38 eV off (0.73 for phosphorene), and a change of channel 0.41 eV, against 0.73 for predicting none. Beyond those, only the dichalcogenides of Mo and W, PtSe₂, InSe and GaSe were compared. The other properties, the metallic compounds and most of the other contacts weren't.", "properties": {"electron barrier": {"bar": "missed, with an error of 0.23 eV in a change of contact in spectra, against 0.20 for predicting no change, though it met the bar in devices and, over all the spectra, for a change of channel", "least_change_taken_as_resolved": "0.45 eV"}, "hole barrier": {"bar": "missed, with an error of 0.23 eV in a change of contact in spectra, against 0.20 for predicting no change, though it met the bar in devices and, over all the spectra, for a change of channel", "least_change_taken_as_resolved": "0.45 eV"}}, "failed": {"a barrier's change between two contacts, against spectra": "an error in a change of 0.23 eV, against a bar of 0.40 and 0.20 for predicting no change, though it beat that against devices"}}, "limits": "This is an ideal, clean and static contact to an undoped sheet, unlike a metal that is evaporated straight onto one. The free sheet's edges are moved rigidly, which leaves out the contact's screening of the gap and the mixing of their states. Barriers read from transistors can be far lower. Only pure Fe, Co and Ni have spin, and no charge density wave is looked for, though a contact's free top layer can relax into one. The sheet can shift one thin slab's work function by up to about 0.3 eV.", "caution": "Some of these results are doubtful; see the notes after them.", "definitions": "The electron barrier is the sheet's conduction edge less the Fermi level, and the hole barrier the Fermi level less its valence edge. The spacing is between the two facing planes of atoms. The work of separation parts the two without letting either relax.", "free_sheet": {"structure": "quintuple layer", "lattice_A": [4.129, 4.129], "ionisation_energy_eV": 6.283, "electron_affinity_eV": 5.511}, "values": {"electron_barrier_eV": -0.883, "hole_barrier_eV": 1.655, "work_function_of_slab_underside_eV": 4.2, "vacuum_level_change_on_adding_sheet_eV": 0.461, "rigid_work_of_separation_J_per_m2": 0.4, "spacing_between_outer_planes_A": 3.152}, "cells": [{"contact_thickness": "4 planes", "contact_strains": [0.0267, -0.0121], "area_A2": 206.75, "weight": 0.5, "values": {"electron_barrier_eV": -0.889, "hole_barrier_eV": 1.661, "work_function_of_slab_underside_eV": 4.188, "vacuum_level_change_on_adding_sheet_eV": 0.462, "rigid_work_of_separation_J_per_m2": 0.393, "spacing_between_outer_planes_A": 3.197}, "largest_force_eV_per_A": 0.019, "structure_from_learned_potential": {"cell_A": [[-12.388, 7.152, 0.0], [-4.129, -14.305, 0.0], [0.0, 0.0, 32.709]], "symbols": ["Bi", "Bi", "Se", "Se", "Se", "Bi", "Bi", "Se", "Se", "Se", "Bi", "Bi", "Se", "Se", "Se", "Bi", "Bi", "Se", "Se", "Se", "Bi", "Bi", "Se", "Se", "Se", "Bi", "Bi", "Se", "Se", "Se", "Bi", "Bi", "Se", "Se", "Se", "Bi", "Bi", "Se", "Se", "Se", "Bi", "Bi", "Se", "Se", "Se", "Bi", "Bi", "Se", "Se", "Se", "Bi", "Bi", "Se", "Se", "Se", "Bi", "Bi", "Se", "Se", "Se", "Bi", "Bi", "Se", "Se", "Se", "Bi", "Bi", "Se", "Se", "Se", "Sn", "Sn", "Sn", "Sn", "Sn", "Sn", "Sn", "Sn", "Sn", "Sn", "Sn", "Sn", "Sn", "Sn", "Sn", "Sn", "Sn", "Sn", "Sn", "Sn", "Sn", "Sn", "Sn", "Sn", "Sn", "Sn", "Sn", "Sn", "Sn", "Sn", "Sn", "Sn", "Sn", "Sn", "Sn", "Sn", "Sn", "Sn", "Sn", "Sn", "Sn", "Sn", "Sn", "Sn", "Sn", "Sn", "Sn", "Sn", "Sn", "Sn", "Sn", "Sn", "Sn", "Sn", "Sn", "Sn", "Sn", "Sn", "Sn", "Sn", "Sn", "Sn", "Sn", "Sn", "Sn", "Sn", "Sn", "Sn", "Sn", "Sn", "Sn", "Sn", "Sn", "Sn", "Sn", "Sn", "Sn", "Sn", "Sn", "Sn", "Sn", "Sn", "Sn", "Sn", "Sn", "Sn", "Sn", "Sn"], "positions_A": [[-22.947, -13.256, 24.148], [-20.905, -12.041, 20.271], [-22.951, -10.872, 22.19], [-22.957, -13.239, 18.644], [-20.881, -12.054, 25.709], [-25.017, -9.681, 24.158], [-22.928, -8.472, 20.275], [-25.009, -7.292, 22.174], [-25.034, -9.68, 18.684], [-22.943, -8.481, 25.708], [-16.751, -16.832, 24.147], [-14.706, -15.626, 20.284], [-16.755, -14.446, 22.189], [-16.757, -16.822, 18.664], [-14.688, -15.631, 25.709], [-18.824, -13.254, 24.156], [-16.732, -12.044, 20.279], [-18.821, -10.865, 22.169], [-18.841, -13.24, 18.686], [-16.748, -12.055, 25.706], [-20.891, -9.681, 24.157], [-18.79, -8.496, 20.26], [-20.887, -7.294, 22.156], [-20.891, -9.68, 18.658], [-18.811, -8.477, 25.694], [-22.946, -6.106, 24.148], [-20.868, -4.931, 20.243], [-22.935, -3.729, 22.159], [-22.936, -6.115, 18.659], [-20.864, -4.915, 25.688], [-14.694, -13.256, 24.159], [-12.591, -12.075, 20.265], [-14.689, -10.872, 22.16], [-14.688, -13.26, 18.68], [-12.616, -12.058, 25.7], [-16.753, -9.681, 24.144], [-14.669, -8.509, 20.245], [-16.742, -7.307, 22.15], [-16.741, -9.688, 18.662], [-14.675, -8.488, 25.686], [-18.806, -6.111, 24.136], [-16.745, -4.908, 20.254], [-18.792, -3.723, 22.139], [-18.787, -6.107, 18.658], [-16.739, -4.927, 25.679], [-20.874, -2.537, 24.14], [-18.801, -1.329, 20.267], [-20.864, -0.141, 22.171], [-20.834, -2.517, 18.663], [-18.811, -1.35, 25.692], [-12.611, -9.689, 24.142], [-10.552, -8.485, 20.256], [-12.597, -7.303, 22.147], [-12.585, -9.683, 18.654], [-10.544, -8.507, 25.688], [-14.679, -6.113, 24.137], [-12.605, -4.909, 20.267], [-14.665, -3.716, 22.16], [-14.639, -6.102, 18.663], [-12.624, -4.924, 25.694], [-16.746, -2.522, 24.137], [-14.691, -1.341, 20.268], [-16.746, -0.134, 22.194], [-16.736, -2.52, 18.654], [-14.692, -1.332, 25.702], [-10.552, -6.102, 24.144], [-8.496, -4.928, 20.263], [-10.552, -3.719, 22.198], [-10.533, -6.108, 18.642], [-8.498, -4.91, 25.707], [-5.76, -12.064, 15.599], [-2.712, -6.26, 15.721], [-7.608, -9.499, 15.681], [0.264, -0.38, 15.556], [-4.565, -3.682, 15.622], [-9.478, -6.92, 15.616], [-6.467, -1.06, 15.534], [-11.366, -4.291, 15.559], [-8.363, 1.583, 15.562], [-13.264, -1.658, 15.616], [-10.25, 4.163, 15.585], [-9.009, -2.53, 15.732], [-5.998, 3.298, 15.553], [-10.847, 0.022, 15.629], [-7.141, -5.119, 15.625], [-12.027, -8.386, 15.598], [-12.741, 2.64, 15.55], [-13.891, -5.791, 15.674], [-2.237, -1.886, 15.572], [-3.347, -10.388, 15.611], [-4.119, 0.686, 15.586], [-5.24, -7.752, 15.561], [-4.504, -8.779, 12.824], [-1.501, -2.927, 12.824], [-6.381, -6.178, 12.824], [-15.015, -4.228, 12.824], [-3.378, -0.326, 12.824], [-8.258, -3.577, 12.824], [-5.255, 2.275, 12.824], [-10.135, -0.976, 12.824], [-11.261, -9.429, 12.824], [-12.012, 1.624, 12.824], [-13.138, -6.828, 12.824], [-7.226, -0.001, 12.824], [-8.352, -8.454, 12.824], [-9.103, 2.6, 12.824], [-5.349, -2.602, 12.824], [-10.229, -5.853, 12.824], [-10.98, 5.2, 12.824], [-12.106, -3.252, 12.824], [-4.598, -13.656, 12.824], [-13.983, -0.652, 12.824], [-6.475, -11.055, 12.824], [-3.472, -5.203, 12.824], [-3.001, -5.854, 9.882], [-12.386, 7.15, 9.882], [-4.878, -3.253, 9.882], [-13.513, -1.303, 9.882], [-6.004, -11.706, 9.882], [-6.755, -0.652, 9.882], [-7.882, -9.105, 9.882], [-8.632, 1.948, 9.882], [-9.758, -6.504, 9.882], [-10.509, 4.549, 9.882], [-11.636, -3.904, 9.882], [-5.723, 2.924, 9.881], [-6.85, -5.529, 9.881], [-11.73, -8.78, 9.881], [-3.846, 0.323, 9.881], [-8.727, -2.928, 9.881], [-13.607, -6.18, 9.881], [-10.604, -0.328, 9.881], [-15.484, -3.579, 9.881], [-12.481, 2.273, 9.881], [-4.973, -8.13, 9.881], [-1.969, -2.278, 9.881], [-1.499, -2.929, 7.001], [-15.013, -4.23, 7.001], [-3.376, -0.328, 7.001], [-12.01, 1.622, 7.001], [-4.502, -8.781, 7.001], [-5.253, 2.272, 7.001], [-6.379, -6.18, 7.001], [-11.259, -9.432, 7.001], [-8.256, -3.58, 7.001], [-13.136, -6.831, 7.001], [-10.133, -0.979, 7.001], [-8.35, -8.456, 7.0], [-5.347, -2.604, 7.0], [-10.227, -5.856, 7.0], [-6.473, -11.057, 7.0], [-7.224, -0.004, 7.0], [-12.104, -3.255, 7.0], [-9.101, 2.597, 7.0], [-13.981, -0.654, 7.0], [-10.978, 5.198, 7.0], [-3.47, -5.205, 7.0], [-4.596, -13.658, 7.0]]}, "structure_after_dft": {"cell_A": [[-12.388, 7.152, 0.0], [-4.129, -14.305, 0.0], [0.0, 0.0, 32.709]], "symbols": ["Bi", "Bi", "Se", "Se", "Se", "Bi", "Bi", "Se", "Se", "Se", "Bi", "Bi", "Se", "Se", "Se", "Bi", "Bi", "Se", "Se", "Se", "Bi", "Bi", "Se", "Se", "Se", "Bi", "Bi", "Se", "Se", "Se", "Bi", "Bi", "Se", "Se", "Se", "Bi", "Bi", "Se", "Se", "Se", "Bi", "Bi", "Se", "Se", "Se", "Bi", "Bi", "Se", "Se", "Se", "Bi", "Bi", "Se", "Se", "Se", "Bi", "Bi", "Se", "Se", "Se", "Bi", "Bi", "Se", "Se", "Se", "Bi", "Bi", "Se", "Se", "Se", "Sn", "Sn", "Sn", "Sn", "Sn", "Sn", "Sn", "Sn", "Sn", "Sn", "Sn", "Sn", "Sn", "Sn", "Sn", "Sn", "Sn", "Sn", "Sn", "Sn", "Sn", "Sn", "Sn", "Sn", "Sn", "Sn", "Sn", "Sn", "Sn", "Sn", "Sn", "Sn", "Sn", "Sn", "Sn", "Sn", "Sn", "Sn", "Sn", "Sn", "Sn", "Sn", "Sn", "Sn", "Sn", "Sn", "Sn", "Sn", "Sn", "Sn", "Sn", "Sn", "Sn", "Sn", "Sn", "Sn", "Sn", "Sn", "Sn", "Sn", "Sn", "Sn", "Sn", "Sn", "Sn", "Sn", "Sn", "Sn", "Sn", "Sn", "Sn", "Sn", "Sn", "Sn", "Sn", "Sn", "Sn", "Sn", "Sn", "Sn", "Sn", "Sn", "Sn", "Sn", "Sn", "Sn", "Sn", "Sn"], "positions_A": [[-22.941, -13.255, 24.191], [-20.891, -12.057, 20.316], [-22.944, -10.871, 22.24], [-22.947, -13.253, 18.715], [-20.875, -12.06, 25.745], [-25.005, -9.681, 24.196], [-22.938, -8.48, 20.319], [-25.006, -7.297, 22.246], [-25.018, -9.684, 18.732], [-22.94, -8.489, 25.746], [-16.742, -16.833, 24.194], [-14.691, -15.638, 20.325], [-16.746, -14.448, 22.245], [-16.747, -16.833, 18.729], [-14.683, -15.643, 25.749], [-18.812, -13.256, 24.195], [-16.742, -12.055, 20.329], [-18.814, -10.87, 22.24], [-18.818, -13.253, 18.74], [-16.747, -12.063, 25.748], [-20.879, -9.68, 24.194], [-18.805, -8.494, 20.322], [-20.88, -7.294, 22.232], [-20.887, -9.68, 18.727], [-18.812, -8.486, 25.743], [-22.941, -6.103, 24.195], [-20.878, -4.92, 20.313], [-22.939, -3.722, 22.243], [-22.942, -6.104, 18.722], [-20.869, -4.913, 25.744], [-14.681, -13.257, 24.198], [-12.606, -12.07, 20.321], [-14.68, -10.876, 22.245], [-14.686, -13.258, 18.739], [-12.614, -12.064, 25.748], [-16.747, -9.682, 24.195], [-14.678, -8.502, 20.315], [-16.744, -7.303, 22.232], [-16.745, -9.686, 18.73], [-14.68, -8.486, 25.745], [-18.81, -6.104, 24.192], [-16.749, -4.914, 20.326], [-18.805, -3.721, 22.229], [-18.807, -6.108, 18.739], [-16.746, -4.913, 25.74], [-20.874, -2.528, 24.194], [-18.812, -1.334, 20.321], [-20.872, -0.142, 22.241], [-20.866, -2.52, 18.731], [-18.808, -1.336, 25.742], [-12.614, -9.682, 24.195], [-10.555, -8.488, 20.316], [-12.613, -7.298, 22.238], [-12.604, -9.687, 18.727], [-10.546, -8.493, 25.745], [-14.678, -6.108, 24.193], [-12.614, -4.917, 20.324], [-14.677, -3.719, 22.235], [-14.67, -6.11, 18.738], [-12.618, -4.916, 25.743], [-16.744, -2.525, 24.19], [-14.688, -1.341, 20.321], [-16.744, -0.14, 22.243], [-16.744, -2.527, 18.729], [-14.683, -1.334, 25.744], [-10.548, -6.105, 24.193], [-8.494, -4.92, 20.309], [-10.55, -3.721, 22.246], [-10.548, -6.109, 18.717], [-8.488, -4.914, 25.747], [-5.668, -12.196, 15.525], [-2.643, -6.365, 15.575], [-7.52, -9.622, 15.558], [0.334, -0.489, 15.517], [-4.513, -3.783, 15.542], [-9.393, -7.024, 15.538], [-6.409, -1.155, 15.502], [-11.297, -4.386, 15.514], [-8.289, 1.467, 15.512], [-13.183, -1.77, 15.538], [-10.169, 4.057, 15.526], [-9.094, -2.398, 15.575], [-6.071, 3.419, 15.523], [-10.942, 0.168, 15.547], [-7.219, -5.005, 15.536], [-12.08, -8.273, 15.539], [-12.822, 2.762, 15.51], [-13.95, -5.687, 15.553], [-2.324, -1.778, 15.512], [-3.416, -10.274, 15.529], [-4.202, 0.813, 15.524], [-5.309, -7.652, 15.51], [-4.504, -8.779, 12.804], [-1.501, -2.927, 12.804], [-6.381, -6.178, 12.804], [-15.015, -4.228, 12.804], [-3.378, -0.326, 12.804], [-8.258, -3.577, 12.804], [-5.255, 2.275, 12.804], [-10.135, -0.976, 12.804], [-11.261, -9.429, 12.804], [-12.012, 1.624, 12.804], [-13.138, -6.828, 12.804], [-7.226, -0.001, 12.804], [-8.352, -8.454, 12.804], [-9.103, 2.6, 12.804], [-5.349, -2.602, 12.804], [-10.229, -5.853, 12.804], [-10.98, 5.2, 12.804], [-12.106, -3.252, 12.804], [-4.598, -13.656, 12.804], [-13.983, -0.652, 12.804], [-6.475, -11.055, 12.804], [-3.472, -5.203, 12.804], [-3.001, -5.854, 9.834], [-12.386, 7.15, 9.834], [-4.878, -3.253, 9.834], [-13.513, -1.303, 9.834], [-6.004, -11.706, 9.834], [-6.755, -0.652, 9.834], [-7.882, -9.105, 9.834], [-8.632, 1.948, 9.834], [-9.758, -6.504, 9.834], [-10.509, 4.549, 9.834], [-11.636, -3.904, 9.834], [-5.723, 2.924, 9.833], [-6.85, -5.529, 9.833], [-11.73, -8.78, 9.833], [-3.846, 0.323, 9.833], [-8.727, -2.928, 9.833], [-13.607, -6.18, 9.833], [-10.604, -0.328, 9.833], [-15.484, -3.579, 9.833], [-12.481, 2.273, 9.833], [-4.973, -8.13, 9.833], [-1.969, -2.278, 9.833], [-1.499, -2.929, 6.952], [-15.013, -4.23, 6.952], [-3.376, -0.328, 6.952], [-12.01, 1.622, 6.952], [-4.502, -8.781, 6.952], [-5.253, 2.272, 6.952], [-6.379, -6.18, 6.952], [-11.259, -9.432, 6.952], [-8.256, -3.58, 6.952], [-13.136, -6.831, 6.952], [-10.133, -0.979, 6.952], [-8.35, -8.456, 6.951], [-5.347, -2.604, 6.951], [-10.227, -5.856, 6.951], [-6.473, -11.057, 6.951], [-7.224, -0.004, 6.951], [-12.104, -3.255, 6.951], [-9.101, 2.597, 6.951], [-13.981, -0.654, 6.951], [-10.978, 5.198, 6.951], [-3.47, -5.205, 6.951], [-4.596, -13.658, 6.951]]}}, {"contact_thickness": "5 planes", "contact_strains": [0.0267, -0.0121], "area_A2": 206.75, "weight": 0.5, "values": {"electron_barrier_eV": -0.877, "hole_barrier_eV": 1.649, "work_function_of_slab_underside_eV": 4.212, "vacuum_level_change_on_adding_sheet_eV": 0.459, "rigid_work_of_separation_J_per_m2": 0.407, "spacing_between_outer_planes_A": 3.106}, "largest_force_eV_per_A": 0.022, "structure_from_learned_potential": {"cell_A": [[-12.388, 7.152, 0.0], [-4.129, -14.305, 0.0], [0.0, 0.0, 35.631]], "symbols": ["Bi", "Bi", "Se", "Se", "Se", "Bi", "Bi", "Se", "Se", "Se", "Bi", "Bi", "Se", "Se", "Se", "Bi", "Bi", "Se", "Se", "Se", "Bi", "Bi", "Se", "Se", "Se", "Bi", "Bi", "Se", "Se", "Se", "Bi", "Bi", "Se", "Se", "Se", "Bi", "Bi", "Se", "Se", "Se", "Bi", "Bi", "Se", "Se", "Se", "Bi", "Bi", "Se", "Se", "Se", "Bi", "Bi", "Se", "Se", "Se", "Bi", "Bi", "Se", "Se", "Se", "Bi", "Bi", "Se", "Se", "Se", "Bi", "Bi", "Se", "Se", "Se", "Sn", "Sn", "Sn", "Sn", "Sn", "Sn", "Sn", "Sn", "Sn", "Sn", "Sn", "Sn", "Sn", "Sn", "Sn", "Sn", "Sn", "Sn", "Sn", "Sn", "Sn", "Sn", "Sn", "Sn", "Sn", "Sn", "Sn", "Sn", "Sn", "Sn", "Sn", "Sn", "Sn", "Sn", "Sn", "Sn", "Sn", "Sn", "Sn", "Sn", "Sn", "Sn", "Sn", "Sn", "Sn", "Sn", "Sn", "Sn", "Sn", "Sn", "Sn", "Sn", "Sn", "Sn", "Sn", "Sn", "Sn", "Sn", "Sn", "Sn", "Sn", "Sn", "Sn", "Sn", "Sn", "Sn", "Sn", "Sn", "Sn", "Sn", "Sn", "Sn", "Sn", "Sn", "Sn", "Sn", "Sn", "Sn", "Sn", "Sn", "Sn", "Sn", "Sn", "Sn", "Sn", "Sn", "Sn", "Sn", "Sn", "Sn", "Sn", "Sn", "Sn", "Sn", "Sn", "Sn", "Sn", "Sn", "Sn", "Sn", "Sn", "Sn", "Sn", "Sn", "Sn", "Sn", "Sn", "Sn", "Sn", "Sn"], "positions_A": [[-21.371, -6.448, 27.061], [-19.297, -5.249, 23.193], [-21.361, -4.053, 25.096], [-21.338, -6.447, 21.591], [-19.318, -5.259, 28.621], [-23.437, -2.86, 27.062], [-21.388, -1.673, 23.195], [-23.442, -0.477, 25.117], [-23.44, -2.852, 21.576], [-21.38, -1.665, 28.627], [-15.178, -10.024, 27.064], [-13.106, -8.822, 23.19], [-15.172, -7.633, 25.108], [-15.143, -10.013, 21.579], [-13.116, -8.836, 28.62], [-17.245, -6.44, 27.067], [-15.191, -5.26, 23.194], [-17.246, -4.059, 25.118], [-17.233, -6.446, 21.569], [-15.187, -5.244, 28.629], [-19.313, -2.866, 27.072], [-17.259, -1.657, 23.205], [-19.313, -0.481, 25.105], [-19.326, -2.854, 21.596], [-17.244, -1.668, 28.631], [-21.385, 0.711, 27.081], [-19.284, 1.913, 23.194], [-21.384, 3.1, 25.079], [-21.4, 0.715, 21.6], [-19.309, 1.911, 28.625], [-13.121, -6.444, 27.072], [-11.07, -5.23, 23.188], [-13.119, -4.057, 25.104], [-13.14, -6.43, 21.57], [-11.05, -5.241, 28.63], [-15.187, -2.868, 27.083], [-13.089, -1.668, 23.194], [-15.181, -0.474, 25.087], [-15.201, -2.876, 21.611], [-13.114, -1.67, 28.629], [-17.253, 0.708, 27.077], [-15.151, 1.882, 23.185], [-17.249, 3.084, 25.079], [-17.238, 0.708, 21.598], [-15.176, 1.906, 28.62], [-19.311, 4.284, 27.063], [-17.234, 5.458, 23.163], [-19.297, 6.66, 25.069], [-19.294, 4.276, 21.579], [-17.239, 5.472, 28.608], [-11.061, -2.868, 27.075], [-8.964, -1.694, 23.182], [-11.057, -0.485, 25.076], [-11.056, -2.872, 21.58], [-8.981, -1.668, 28.615], [-13.114, 0.708, 27.069], [-11.046, 1.886, 23.164], [-13.103, 3.084, 25.084], [-13.098, 0.7, 21.578], [-11.036, 1.893, 28.612], [-15.174, 4.274, 27.063], [-13.115, 5.487, 23.183], [-15.157, 6.664, 25.07], [-15.138, 4.291, 21.572], [-13.11, 5.458, 28.611], [-8.979, 0.701, 27.061], [-6.923, 1.913, 23.186], [-8.962, 3.093, 25.068], [-8.957, 0.715, 21.584], [-6.914, 1.885, 28.606], [-5.75, -12.068, 18.489], [-2.739, -6.214, 18.502], [-7.629, -9.458, 18.569], [0.286, -0.417, 18.511], [-4.621, -3.636, 18.501], [-9.458, -6.916, 18.639], [-6.507, -1.01, 18.486], [-11.328, -4.325, 18.506], [-8.382, 1.585, 18.56], [-13.231, -1.689, 18.461], [-10.224, 4.138, 18.611], [-8.991, -2.548, 18.51], [-5.965, 3.261, 18.513], [-10.875, 0.034, 18.494], [-7.108, -5.157, 18.472], [-12.0, -8.396, 18.493], [-12.762, 2.658, 18.48], [-13.898, -5.767, 18.578], [-2.272, -1.872, 18.561], [-3.359, -10.348, 18.649], [-4.119, 0.696, 18.61], [-5.204, -7.795, 18.518], [-4.504, -8.779, 15.752], [-1.501, -2.927, 15.752], [-6.381, -6.178, 15.752], [-15.015, -4.228, 15.752], [-3.378, -0.326, 15.752], [-8.258, -3.577, 15.752], [-5.255, 2.275, 15.752], [-10.135, -0.976, 15.752], [-11.261, -9.429, 15.752], [-12.012, 1.624, 15.752], [-13.138, -6.828, 15.752], [-7.226, -0.001, 15.751], [-8.352, -8.454, 15.751], [-9.103, 2.6, 15.751], [-5.349, -2.602, 15.751], [-10.229, -5.853, 15.751], [-10.98, 5.2, 15.751], [-12.106, -3.252, 15.751], [-4.598, -13.656, 15.751], [-13.983, -0.652, 15.751], [-6.475, -11.055, 15.751], [-3.472, -5.203, 15.751], [-3.001, -5.854, 12.807], [-12.386, 7.15, 12.807], [-4.878, -3.253, 12.807], [-13.513, -1.303, 12.807], [-6.004, -11.706, 12.807], [-6.755, -0.652, 12.807], [-7.882, -9.105, 12.807], [-8.632, 1.948, 12.807], [-9.758, -6.504, 12.807], [-10.509, 4.549, 12.807], [-11.636, -3.904, 12.807], [-5.723, 2.924, 12.806], [-6.85, -5.529, 12.806], [-11.73, -8.78, 12.806], [-3.846, 0.323, 12.806], [-8.727, -2.928, 12.806], [-13.607, -6.18, 12.806], [-10.604, -0.328, 12.806], [-15.484, -3.579, 12.806], [-12.481, 2.273, 12.806], [-4.973, -8.13, 12.806], [-1.969, -2.278, 12.806], [-1.499, -2.929, 9.883], [-15.013, -4.23, 9.883], [-3.376, -0.328, 9.883], [-12.01, 1.622, 9.883], [-4.502, -8.781, 9.883], [-5.253, 2.272, 9.883], [-6.379, -6.18, 9.883], [-11.259, -9.432, 9.883], [-8.256, -3.58, 9.883], [-13.136, -6.831, 9.883], [-10.133, -0.979, 9.883], [-8.35, -8.456, 9.882], [-5.347, -2.604, 9.882], [-10.227, -5.856, 9.882], [-6.473, -11.057, 9.882], [-7.224, -0.004, 9.882], [-12.104, -3.255, 9.882], [-9.101, 2.597, 9.882], [-13.981, -0.654, 9.882], [-10.978, 5.198, 9.882], [-3.47, -5.205, 9.882], [-4.596, -13.658, 9.882], [-12.384, 7.148, 7.001], [-13.511, -1.305, 7.001], [-6.002, -11.708, 7.001], [-10.507, 4.547, 7.001], [-2.999, -5.856, 7.001], [-7.88, -9.108, 7.001], [-4.876, -3.256, 7.001], [-9.756, -6.507, 7.001], [-6.753, -0.655, 7.001], [-11.634, -3.906, 7.001], [-8.63, 1.946, 7.001], [-6.848, -5.532, 7.0], [-3.844, 0.32, 7.0], [-8.725, -2.931, 7.0], [-4.97, -8.132, 7.0], [-5.721, 2.921, 7.0], [-10.602, -0.33, 7.0], [-11.728, -8.783, 7.0], [-12.479, 2.271, 7.0], [-13.605, -6.182, 7.0], [-1.967, -2.28, 7.0], [-15.482, -3.581, 7.0]]}, "structure_after_dft": {"cell_A": [[-12.388, 7.152, 0.0], [-4.129, -14.305, 0.0], [0.0, 0.0, 35.631]], "symbols": ["Bi", "Bi", "Se", "Se", "Se", "Bi", "Bi", "Se", "Se", "Se", "Bi", "Bi", "Se", "Se", "Se", "Bi", "Bi", "Se", "Se", "Se", "Bi", "Bi", "Se", "Se", "Se", "Bi", "Bi", "Se", "Se", "Se", "Bi", "Bi", "Se", "Se", "Se", "Bi", "Bi", "Se", "Se", "Se", "Bi", "Bi", "Se", "Se", "Se", "Bi", "Bi", "Se", "Se", "Se", "Bi", "Bi", "Se", "Se", "Se", "Bi", "Bi", "Se", "Se", "Se", "Bi", "Bi", "Se", "Se", "Se", "Bi", "Bi", "Se", "Se", "Se", "Sn", "Sn", "Sn", "Sn", "Sn", "Sn", "Sn", "Sn", "Sn", "Sn", "Sn", "Sn", "Sn", "Sn", "Sn", "Sn", "Sn", "Sn", "Sn", "Sn", "Sn", "Sn", "Sn", "Sn", "Sn", "Sn", "Sn", "Sn", "Sn", "Sn", "Sn", "Sn", "Sn", "Sn", "Sn", "Sn", "Sn", "Sn", "Sn", "Sn", "Sn", "Sn", "Sn", "Sn", "Sn", "Sn", "Sn", "Sn", "Sn", "Sn", "Sn", "Sn", "Sn", "Sn", "Sn", "Sn", "Sn", "Sn", "Sn", "Sn", "Sn", "Sn", "Sn", "Sn", "Sn", "Sn", "Sn", "Sn", "Sn", "Sn", "Sn", "Sn", "Sn", "Sn", "Sn", "Sn", "Sn", "Sn", "Sn", "Sn", "Sn", "Sn", "Sn", "Sn", "Sn", "Sn", "Sn", "Sn", "Sn", "Sn", "Sn", "Sn", "Sn", "Sn", "Sn", "Sn", "Sn", "Sn", "Sn", "Sn", "Sn", "Sn", "Sn", "Sn", "Sn", "Sn", "Sn", "Sn", "Sn", "Sn"], "positions_A": [[-21.368, -6.444, 27.12], [-19.309, -5.25, 23.25], [-21.36, -4.058, 25.162], [-21.356, -6.447, 21.648], [-19.309, -5.253, 28.67], [-23.431, -2.862, 27.119], [-21.378, -1.676, 23.246], [-23.433, -0.481, 25.173], [-23.439, -2.856, 21.635], [-21.369, -1.67, 28.672], [-15.172, -10.022, 27.118], [-13.103, -8.828, 23.248], [-15.171, -7.636, 25.174], [-15.159, -10.012, 21.648], [-13.107, -8.827, 28.67], [-17.239, -6.443, 27.117], [-15.186, -5.254, 23.245], [-17.24, -4.06, 25.17], [-17.233, -6.454, 21.63], [-15.178, -5.251, 28.672], [-19.305, -2.865, 27.122], [-17.254, -1.666, 23.253], [-19.306, -0.483, 25.166], [-19.313, -2.865, 21.651], [-17.242, -1.674, 28.674], [-21.37, 0.713, 27.121], [-19.289, 1.916, 23.253], [-21.379, 3.096, 25.16], [-21.387, 0.717, 21.655], [-19.304, 1.905, 28.671], [-13.112, -6.442, 27.118], [-11.048, -5.237, 23.248], [-13.118, -4.058, 25.166], [-13.123, -6.44, 21.635], [-11.044, -5.247, 28.671], [-15.177, -2.867, 27.124], [-13.103, -1.674, 23.252], [-15.176, -0.482, 25.163], [-15.187, -2.881, 21.657], [-13.112, -1.676, 28.673], [-17.24, 0.709, 27.122], [-15.16, 1.888, 23.25], [-17.245, 3.09, 25.164], [-17.238, 0.716, 21.661], [-15.175, 1.902, 28.672], [-19.304, 4.287, 27.118], [-17.236, 5.477, 23.241], [-19.306, 6.67, 25.156], [-19.296, 4.286, 21.643], [-17.243, 5.477, 28.668], [-11.049, -2.867, 27.121], [-8.966, -1.68, 23.24], [-11.051, -0.482, 25.159], [-11.054, -2.871, 21.642], [-8.984, -1.673, 28.67], [-13.109, 0.71, 27.121], [-11.042, 1.887, 23.246], [-13.107, 3.093, 25.171], [-13.097, 0.709, 21.647], [-11.044, 1.898, 28.671], [-15.17, 4.283, 27.119], [-13.108, 5.483, 23.25], [-15.169, 6.668, 25.161], [-15.151, 4.288, 21.65], [-13.109, 5.472, 28.668], [-8.978, 0.708, 27.122], [-6.92, 1.906, 23.247], [-8.97, 3.098, 25.158], [-8.972, 0.715, 21.65], [-6.916, 1.897, 28.669], [-5.962, -11.751, 18.521], [-2.972, -5.899, 18.532], [-7.844, -9.147, 18.538], [0.059, -0.092, 18.546], [-4.852, -3.3, 18.537], [-9.695, -6.563, 18.573], [-6.711, -0.684, 18.534], [-11.561, -3.944, 18.543], [-8.576, 1.898, 18.534], [-13.464, -1.323, 18.515], [-10.453, 4.457, 18.558], [-8.752, -2.88, 18.536], [-5.75, 2.942, 18.535], [-10.633, -0.307, 18.548], [-6.892, -5.484, 18.519], [-11.789, -8.734, 18.529], [-12.537, 2.284, 18.545], [-13.685, -6.075, 18.556], [-2.038, -2.25, 18.555], [-3.159, -10.641, 18.558], [-3.886, 0.353, 18.567], [-5.034, -8.081, 18.519], [-4.504, -8.779, 15.658], [-1.501, -2.927, 15.658], [-6.381, -6.178, 15.658], [-15.015, -4.228, 15.658], [-3.378, -0.326, 15.658], [-8.258, -3.577, 15.658], [-5.255, 2.275, 15.658], [-10.135, -0.976, 15.658], [-11.261, -9.429, 15.658], [-12.012, 1.624, 15.658], [-13.138, -6.828, 15.658], [-7.226, -0.001, 15.658], [-8.352, -8.454, 15.658], [-9.103, 2.6, 15.658], [-5.349, -2.602, 15.658], [-10.229, -5.853, 15.658], [-10.98, 5.2, 15.658], [-12.106, -3.252, 15.658], [-4.598, -13.656, 15.658], [-13.983, -0.652, 15.658], [-6.475, -11.055, 15.658], [-3.472, -5.203, 15.658], [-3.001, -5.854, 12.76], [-12.386, 7.15, 12.76], [-4.878, -3.253, 12.76], [-13.513, -1.303, 12.76], [-6.004, -11.706, 12.76], [-6.755, -0.652, 12.76], [-7.882, -9.105, 12.76], [-8.632, 1.948, 12.76], [-9.758, -6.504, 12.76], [-10.509, 4.549, 12.76], [-11.636, -3.904, 12.76], [-5.723, 2.924, 12.759], [-6.85, -5.529, 12.759], [-11.73, -8.78, 12.759], [-3.846, 0.323, 12.759], [-8.727, -2.928, 12.759], [-13.607, -6.18, 12.759], [-10.604, -0.328, 12.759], [-15.484, -3.579, 12.759], [-12.481, 2.273, 12.759], [-4.973, -8.13, 12.759], [-1.969, -2.278, 12.759], [-1.499, -2.929, 9.852], [-15.013, -4.23, 9.852], [-3.376, -0.328, 9.852], [-12.01, 1.622, 9.852], [-4.502, -8.781, 9.852], [-5.253, 2.272, 9.852], [-6.379, -6.18, 9.852], [-11.259, -9.432, 9.852], [-8.256, -3.58, 9.852], [-13.136, -6.831, 9.852], [-10.133, -0.979, 9.852], [-8.35, -8.456, 9.851], [-5.347, -2.604, 9.851], [-10.227, -5.856, 9.851], [-6.473, -11.057, 9.851], [-7.224, -0.004, 9.851], [-12.104, -3.255, 9.851], [-9.101, 2.597, 9.851], [-13.981, -0.654, 9.851], [-10.978, 5.198, 9.851], [-3.47, -5.205, 9.851], [-4.596, -13.658, 9.851], [-12.384, 7.148, 6.973], [-13.511, -1.305, 6.973], [-6.002, -11.708, 6.973], [-10.507, 4.547, 6.973], [-2.999, -5.856, 6.973], [-7.88, -9.108, 6.973], [-4.876, -3.256, 6.973], [-9.756, -6.507, 6.973], [-6.753, -0.655, 6.973], [-11.634, -3.906, 6.973], [-8.63, 1.946, 6.973], [-6.848, -5.532, 6.972], [-3.844, 0.32, 6.972], [-8.725, -2.931, 6.972], [-4.97, -8.132, 6.972], [-5.721, 2.921, 6.972], [-10.602, -0.33, 6.972], [-11.728, -8.783, 6.972], [-12.479, 2.271, 6.972], [-13.605, -6.182, 6.972], [-1.967, -2.28, 6.972], [-15.482, -3.581, 6.972]]}}], "notes_on_the_results": {"notes": ["in the slab's own method the sheet's conduction edge lies at −0.38 eV from the Fermi level, so with 0.1 eV of smearing electrons enter that band and hold the Fermi level there; the electron barrier uses HSE06's edge with its spin–orbit shift, which lies at −0.51 eV from that one", "a negative electron barrier means that there is none, and its size is overstated, by up to 0.51 eV, since in the slab's own method, which has no spin–orbit coupling, that band begins to fill so much later"]}, "run_times": ["starting structure from the learned potential PET-MAD, 2 runs (158 to 180 atoms): 47 to 68 s each on 16 vCPUs (AMD EPYC, Intel Xeon).", "r²SCAN+rVV10 relaxation in our DFT code, 3 runs (158 to 180 atoms): 2,079 to 5,770 s each on 60 vCPUs (Intel Xeon).", "r²SCAN+rVV10 single point in our DFT code, 2 runs (158 to 180 atoms): 459 to 1,101 s each on 60 vCPUs (AMD EPYC, Intel Xeon).", "r²SCAN+rVV10 single points on the whole and its two parts in our DFT code, 2 runs (158 to 180 atoms): 704 to 742 s each on 60 vCPUs (AMD EPYC, Intel Xeon).", "HSE06 run on the free sheet of Bi₂Se₃ for its spin–orbit shifts, without the coupling, started from r²SCAN, in our DFT code (5 atoms): 58 s on 16 vCPUs (Intel Xeon).", "HSE06 run on the free sheet of Bi₂Se₃ for its spin–orbit shifts, with the coupling, started from r²SCAN, in our DFT code (5 atoms): 725 s on 16 vCPUs (Intel Xeon)."]}